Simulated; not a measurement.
{"formula": "Sr2FeO3Br", "space_group": "P4/nmm", "property": "one free layer's structure and bands, and the energy to peel it off the crystal", "method": {"name": "r²SCAN+U+rVV10 (U = 2.5 eV on Fe), with HSE06 for the gap that is marked so", "program": "dft", "known_error": "Layers with moments or a Hubbard U are all but untested against measurement, and in our tests of r²SCAN+rVV10 on others its exfoliation energies lay within the wide scatter of measurements for three crystals and 35% under the one measurement for a fourth, the gaps of 11 monolayers were on average a fifth narrower than tunnelling spectra give on a substrate (which itself narrows them), and the ionisation energies of three dichalcogenides were within 0.15 eV of the usual values on a substrate, so that with the narrow gaps their affinities came out 0.4 to 0.6 eV too large, while wide-gap BN's ionisation energy was 1.5 eV too small. Those tests were all without HSE06."}, "notes": ["The gap is called direct or indirect in the zone of the layer's magnetic cell.", "The layer's gap and levels depend on the Hubbard U, and on the program: in our tests on three such layers, two programs' gaps differed by 0.03 to 0.5 eV.", "The layer's values leave out spin–orbit coupling.", "The free layer keeps the order of spins that it has within the crystal, and no other was tried.", "The shortest contact between the crystal's layers is Br–Br.", "The layer was relaxed with about 14 Å of vacuum between its images, keeping its symmetry, and wasn't tested for distortions or unstable vibrations. Its cell is converged to about 0.3% by its stress, with any steps made between relaxations in fixed cells.", "The space group and the ground state are the bulk crystal's, as are the sizes of the errors in the later notes, though their warnings about the method hold for the layer too.", "The remaining notes are on the crystal's structure and ground state.", "In our tests on oxides, the gap in r²SCAN with a U missed measured ones by 0.5 eV on average, and was about as often too wide as too narrow.", "r²SCAN+U+rVV10 can choose the wrong magnetic order, or give one to a crystal that really has none."], "caution": "Some of these results are doubtful; see the notes after them.", "values": {"exfoliation_energy_meV_per_Å2": 19.8, "exfoliation_energy_meV_per_atom": 22, "layer_band_gap_eV": 2.85, "layer_gap_is_direct": null, "layer_least_direct_gap_eV": 2.88, "layer_least_direct_gap_at": "X", "layer_band_gap_hse06_eV": 3.89, "layer_ionisation_energy_eV": 6.59, "layer_electron_affinity_eV": 3.74, "layer_magnetic_order": "antiferromagnetic", "layer_thickness_between_outermost_nuclei_Å": 12.7, "layer_strain_when_freed_percent": -0.3, "layer_spacing_in_the_crystal_Å": 15.15, "shortest_contact_between_layers_Å": 3.78}, "structure": {"free_layer": {"layer_group_in_its_standard_setting": "p4/nmm", "cell": {"a": 5.539, "b": 5.539, "gamma": 90.0}, "columns": ["element", "x", "y", "height_Å", "moment_within_its_sphere_μB"], "atoms": [["Sr", 0.0, 0.0, -4.911, 0.0], ["Sr", 0.5, 0.5, -4.911, 0.0], ["Sr", 0.0, 0.0, -1.371, 0.0], ["Sr", 0.5, 0.5, -1.371, 0.0], ["Sr", 0.0, 0.5, 1.371, 0.0], ["Sr", 0.5, 0.0, 1.371, 0.0], ["Sr", 0.0, 0.5, 4.911, 0.0], ["Sr", 0.5, 0.0, 4.911, 0.0], ["Fe", 0.0, 0.5, -2.962, -3.76], ["Fe", 0.5, 0.0, -2.962, 3.76], ["Fe", 0.0, 0.0, 2.962, -3.76], ["Fe", 0.5, 0.5, 2.962, 3.76], ["O", 0.25, 0.25, -3.293, 0.0], ["O", 0.25, 0.75, -3.293, 0.0], ["O", 0.75, 0.25, -3.293, 0.0], ["O", 0.75, 0.75, -3.293, 0.0], ["O", 0.0, 0.5, -1.066, -0.19], ["O", 0.5, 0.0, -1.066, 0.19], ["O", 0.0, 0.0, 1.066, -0.19], ["O", 0.5, 0.5, 1.066, 0.19], ["O", 0.25, 0.25, 3.293, 0.0], ["O", 0.25, 0.75, 3.293, 0.0], ["O", 0.75, 0.25, 3.293, 0.0], ["O", 0.75, 0.75, 3.293, 0.0], ["Br", 0.0, 0.5, -6.35, -0.01], ["Br", 0.5, 0.0, -6.35, 0.01], ["Br", 0.0, 0.0, 6.35, -0.01], ["Br", 0.5, 0.5, 6.35, 0.01]], "relaxed_in": "r²SCAN+U+rVV10 (U = 2.5 eV on Fe)"}, "bulk_crystal": {"origin_choice": 2, "cell": {"a": 3.929, "c": 15.15}, "sites": [["Sr", "2c", 0.25, 0.25, 0.0905], ["Sr", "2c", 0.25, 0.25, 0.3234], ["Fe", "2c", 0.25, 0.25, 0.8048], ["O", "2c", 0.25, 0.25, 0.9299], ["O", "4f", 0.75, 0.25, 0.2168], ["Br", "2c", 0.25, 0.25, 0.5848]], "relaxed_in": "r²SCAN+U+rVV10 (U = 2.5 eV on Fe)", "starting_structure": "a measured one from the Crystallography Open Database"}}, "ground_state": {"method": "r²SCAN+U+rVV10", "program": "dft", "energy_above_hull_meV_per_atom": 0, "magnetic_order": "antiferromagnetic"}, "notes_on_the_results": {"notes": ["The layer's gap comes out indirect, with its valence top at X and its conduction bottom at Γ, but by under 0.1 eV, too little for the method to settle.", "In HSE06, by the DFT code, at the same positions and without spin–orbit coupling, the layer's gap is 3.89 eV. The crystal's gap in HSE06 is 3.90 eV.", "The cell given is the layer's magnetic one, with 2 times the area of its chemical cell."]}, "run_times": {"this_property": ["r²SCAN+U+rVV10 single point, 4 runs (28 atoms, spin-polarised): from 15 s (32 k-points) to 19 s (16 k-points, cell with vacuum) on 16 vCPUs (AMD EPYC), summing to 70 s.", "r²SCAN+U+rVV10 relaxation in a fixed cell, 4 runs (28 atoms, 16 k-points, spin-polarised, cell with vacuum): from 23 s (4 steps) to 37 s (5 steps) on 16 vCPUs (AMD EPYC), summing to 2.0 min.", "r²SCAN+U+rVV10 single point with band energies, 2 runs (28 atoms, 16 k-points, spin-polarised, cell with vacuum): 39 s (bands at 24 k-points) and 70 s (bands at 41 k-points) on 16 vCPUs (AMD EPYC).", "HSE06 single point with band energies (28 atoms, 9 k-points, bands at 5 k-points, spin-polarised, cell with vacuum): 58 s on 32 vCPUs (AMD EPYC).", "HSE06 single point with band energies (28 atoms, 16 k-points, bands at 2 k-points, spin-polarised): 76 s on 16 vCPUs (AMD EPYC).", "Together these used 2.2 vCPU-hours."]}}